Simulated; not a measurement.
{"step": "N2H4* + Cl* → NH2NH* + HCl*", "face": "Ni(111)", "about": "Part of a network of reactions for the thermal atomic layer deposition of Ni on itself. The slab was cut from the crystal at rev-vdW-DF2's lattice (a = 3.497 Å), and is 6.1 Å thick, with its lowest 50% of atoms held. It's a magnet in rev-vdW-DF2, with up to 0.7 μB on an atom, and the learned potentials that proposed its structures take no spin. In rev-vdW-DF2's tests of this slab with Cl, CO and an adatom, a finer k-mesh than the energies' moved an energy of adsorption by up to 0.01 eV (0.8%), a wider cell (where the site was the same) by 0.007 eV (0.4%), and more held layers by 0.01 eV (0.6%), where the percentages are of those energies' mean size. r²SCAN+rVV10 makes the clean slab a stronger magnet than rev-vdW-DF2 does (0.81 μB an atom against 0.65), and can stand apart on it: counted from CH₄ and H₂, it puts a C atom 0.48 eV higher, against at most 0.13 on the pure metals without spin.", "method": "Plane-wave PAW DFT in our DFT code. rev-vdW-DF2 made the structures and vibrations, from starts that learned potentials proposed, and r²SCAN+rVV10, optB88-vdW and RPBE are single points on those structures. optB88-vdW is close kin to rev-vdW-DF2, so their agreement shows little, and RPBE has no dispersion, so it binds large fragments too weakly. A star marks what is adsorbed. Each fragment is alone in its cell on a clean face, where a film that grows is crowded and rough. Energies are electronic, with no zero-point energy unless they say so. The slab is Ni64, with its lowest 32 atoms held, in a cell of 0.85 nm² by 22.5 Å, with a dipole correction. Its k-mesh is 2×2 shifted for structures and 3×3 shifted for energies, which are extrapolated from a Gaussian smearing of 0.2 eV. Each energy had a search for lower electronic states. rev-vdW-DF2's also tested for a magnet, and the other methods have spin only where it found one. Wavenumbers are with the slab held still, so by the reduced mass the stretch of a bond to one of its atoms is too low, by up to about half where that atom is much the lighter. Reactants and products are each at their lowest found, and apart, from runs that aren't among those timed here. Atoms count as bonded within 1.22 times the sum of their covalent radii plus 0.1 Å, and hollows of different stacking aren't told apart.", "search": "The learned potential PET-MAD began 36 scans and 80 guesses with the bonds half made, and refined the lowest. DFT tried 1 of the lowest paths, and a lower one may exist. Moves between sites and conformers are taken to be faster than the step. One calculator jumped between all these structures, which is the likely cause of any warning on its trajectory's energy.", "known_errors": ["Against 15 barriers of small molecules on Ru, Rh, Ir and NiAl, derived from measurements (three are those of functionals that match molecular beams, one of them RPBE), the mean absolute error was 0.41 eV (46% of the mean size) in rev-vdW-DF2, 0.50 (55%) in r²SCAN+rVV10, 0.35 (39%) in optB88-vdW and 0.16 (18%) in RPBE. On average rev-vdW-DF2 put the 7 from the gas 0.56 eV (77%) too low, the 5 splittings on the surface 0.29 eV (31%) too low and the 3 recombinations 0.28 eV (22%) too high. In rev-vdW-DF2, 29 differences between them of over 0.2 eV (0.87 on average) were 58% off, and 86% had the right sign. So rev-vdW-DF2 missed our pass mark (0.2 eV and 25%, with differences under 50% off and 85% right in sign). RPBE met it. Trends between faces are barely tested. No measured case had a halogen, a precursor or a large ligand, or was on Mo or a silicide.", "A random 162 steps were searched again on PET-MAD alone, about three times as hard and from another seed. In rev-vdW-DF2 its top was over 0.1 eV lower (about 14% of a typical barrier) in 24, and that much higher in 11. Only 10 of the lower ones were converged saddles that lead to the products, and those were at most 0.5 eV lower.", "As a test of the program alone, VASP made r²SCAN+rVV10 single points on the same structures for 1099 steps of smaller fragments without spin. Its barriers differed from our DFT code's by a mean 0.004 eV (0.6% of their mean size), and by at most 0.03."], "outcome": "On the lowest proposed path DFT couldn't converge this step's saddle, so the barrier is only an estimate, which may be too high or too low. The top is no stationary point: DFT relaxed it with its reacting coordinates held where PET-MAD's path was highest, and with springs on any other bond within the adsorbate that was about to part. Its distances from the slab were held too, as a first relaxation slid away from that point or was otherwise unsound. ", "reaction_energy_eV": {"rev-vdW-DF2": 1.18, "r²SCAN+rVV10": 1.33, "optB88-vdW": 1.15, "RPBE": 1.05, "range": "0.28 eV, 24% of their mean size (0.18 eV without RPBE)", "signs": "agree"}, "in_rev-vdW-DF2": {"apart": {"N2H4*": "N to 1 Ni (×2)", "Cl*": "Cl to 3 Ni", "HCl*": "Cl to 1 Ni", "NH2NH*": "N to 2 Ni; N to 1 Ni"}, "at_the_top": {"bonds_to_the_slab_Å": {"N1–Ni(s)": [1.89, 1.96], "N4–Ni(s)": [1.96], "Cl7–Ni(s)": [2.56]}, "own_bonds_Å": {"N1–H3": 1.03, "N1–N4": 1.47, "N4–H5": 1.03, "N4–H6": 1.03, "H2–Cl7": 1.3}, "bader_charge_e": -0.38, "bader_charges_e": {"N1": -0.72, "H2": 0.26, "H3": 0.37, "N4": -0.69, "H5": 0.38, "H6": 0.37, "Cl7": -0.34}, "work_function_eV": {"clean": 5.33, "with_it": 4.12}, "d_band_centre_of_the_bonded_atoms_when_clean_eV": -1.46, "moment_of_the_cell_μB": {"clean": 41.45, "with_it": 41.09}, "largest_move_of_a_slab_atom_Å": 0.15, "wavenumbers_cm-1": "541i 441i 58 68 85 213 247 353 404 480 599 655 829 1069 1190 1279 1558 2390 3238 3327 3337", "structure_Å": "N1 0.00 0.00 1.58; H2 -1.80 -1.96 1.78; H3 0.51 -0.26 2.43; N4 -1.19 0.81 1.88; H5 -1.86 0.28 2.47; H6 -0.92 1.67 2.37; Cl7 -2.91 -1.91 2.45; Ni(s) -0.44 -1.14 0.13; Ni(s) 0.80 1.00 0.10; Ni(s) -1.84 1.13 0.07; Ni(s) -3.01 -1.11 0.02"}}, "run_times": ["a search for a fragment's poses with the learned potential PET-MAD (70 atoms): 105 s on 16 vCPUs (AMD EPYC).", "a search for a step's saddles with the learned potential PET-MAD (71 atoms): 1,233 s on 16 vCPUs (AMD EPYC).", "rev-vdW-DF2 search for a saddle and its ends in our DFT code, with the learned potential PET-MAD choosing the steps (71 atoms): 1,413 s on 16 vCPUs (AMD EPYC).", "rev-vdW-DF2 relaxation of a slab in our DFT code (64 atoms): 78 s on 16 vCPUs (AMD EPYC).", "rev-vdW-DF2 single point on a slab in our DFT code, with a search for lower electronic states, 3 runs (64 to 71 atoms): 145 to 259 s each on 16 vCPUs (AMD EPYC, Intel Xeon).", "r²SCAN+rVV10 single point on a slab in our DFT code, with a search for lower electronic states, 2 runs (64 to 71 atoms): 550 to 931 s each on 16 vCPUs (Intel Xeon).", "optB88-vdW single point on a slab in our DFT code, with a search for lower electronic states, 2 runs (64 to 71 atoms): 158 to 183 s each on 16 vCPUs (AMD EPYC).", "RPBE single point on a slab in our DFT code, with a search for lower electronic states, 2 runs (64 to 71 atoms): 168 to 316 s each on 16 vCPUs (AMD EPYC, Intel Xeon).", "rev-vdW-DF2 relaxation of a held top in our DFT code, with the learned potential PET-MAD choosing the steps (71 atoms): 472 s on 16 vCPUs (Intel Xeon).", "rev-vdW-DF2 force constants of an adsorbate by finite differences in our DFT code, 2 runs (71 atoms): 469 to 597 s each on 16 vCPUs (AMD EPYC, Intel Xeon)."]}